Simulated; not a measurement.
{"formula": "FeCo7", "space_group": "Immm", "property": "magnetic ground state among collinear orders", "method": {"name": "r²SCAN", "program": "dft", "known_error": "On metals of V to Ni other than oxides and halides in our tests, it told rightly whether a magnet has a net moment or is an antiferromagnet in 82 of 96, made strong magnets' net moments 14% too large on average, and gave moments to 13 of 22 that have no magnetic order. Its competing phases and elements may have used any of our builds. Put on one zero, their energies agreed within 0.13 meV per atom in nine of ten, but about one magnetic run in fifty ended in another state."}, "notes": ["The moments are spins alone, and a site's is that within a sphere whose radius is about 0.4 of its atom's shortest bond.", "A label such as Co1 counts that element's sites, in the structure's order.", "Moments that are too large can reverse the polarisation's sign, as they do in iron.", "r²SCAN puts the magnetic metals Cr, Fe and Co too low in energy beside many of their compounds, so one that has been made can seem unstable, most of all where that element is among its competing phases.", "In our tests r²SCAN made most magnetic metals' net moments too large, a few by over half. A weak moment can be several times too large, and even a large one may not be real."], "caution": "Some of these results are doubtful; see the notes after them.", "values": {"magnetic_order": "ferromagnetic", "kind_of_order_is_decided_in_this_method": true, "net_moment_μB_per_formula_unit": 16.25, "magnetisation_T": 2.14, "site_moments_μB": {"Fe": 2.99, "Co1": 1.98, "Co2": 2.04, "Co3": 2.01, "Co4": 2.06}, "spin_polarisation_at_fermi_level_percent": -67, "list_of_orders": [{"order": "parallel spins", "energy_meV_per_magnetic_atom": 0}, {"order": "spins opposed in none of the Co2–Co4 pairs at 2.41 Å, none of the Co3–Fe pairs at 2.43 Å, none of the Co1–Fe pairs at 2.43 Å and all of the Co2–Co2 pairs at 2.43 Å", "energy_meV_per_magnetic_atom": 154}, {"order": "spins opposed in all of the Co2–Co4 pairs at 2.41 Å, none of the Co3–Fe pairs at 2.43 Å, none of the Co1–Fe pairs at 2.43 Å and none of the Co2–Co2 pairs at 2.43 Å", "energy_meV_per_magnetic_atom": 169}, {"order": "Co opposed to Fe (spins opposed in none of the Co2–Co4 pairs at 2.41 Å, all of the Co3–Fe pairs at 2.43 Å, all of the Co1–Fe pairs at 2.43 Å and none of the Co2–Co2 pairs at 2.43 Å)", "energy_meV_per_magnetic_atom": 220}]}, "structure": {"cell": {"a": 2.806, "b": 3.971, "c": 15.891}, "sites": [["Fe", "2a", 0, 0, 0], ["Co", "2c", 0.5, 0.5, 0], ["Co", "4i", 0, 0, 0.2506], ["Co", "4j", 0.5, 0, 0.1245], ["Co", "4j", 0.5, 0, 0.3739]], "relaxed_in": "r²SCAN", "starting_structure": "a calculated one from the Alexandria database"}, "ground_state": {"method": "r²SCAN", "program": "dft", "energy_above_hull_meV_per_atom": 1}, "notes_on_the_results": {"notes": ["By their coarse meshes of k-points, the list's energies can be several meV off.", "The polarisation is averaged over about 0.1 eV, and is negative since it favours the minority spin.", "This is the lowest state found from 42 collinear starts. The list's distances and energies, per Fe or Co atom, are from rougher runs with fewer k-points, on the structure relaxed from parallel spins. With the two compared states relaxed and with the full k-points, the best other state lies 145 meV per Fe or Co atom higher. The list leaves out further states, from +172 up."]}}